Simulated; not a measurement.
{"material": "amorphous Si₅₃Al₄₇ oxynitride with 42% N", "family": "silicate glasses and oxynitrides", "design": {"base": "Si", "second": "Al", "second_percent": 47, "third": null, "third_percent": 0, "fourth": null, "fourth_percent": 0, "nitrogen": 42}, "nominal_atomic_percent": {"Al": 19.12, "N": 24.92, "O": 34.41, "Si": 21.56}, "method": "One cell of this glass, which learned potentials quenched from the melt and DFT then relaxed. One cell's values scatter about the glass's. Springs kept the hot anions from pairing. So fast a quench leaves more disorder than a real glass has, and the composition may really crystallise or unmix. VASP then calculated the cells in r²SCAN+rVV10 at one k-point, without spin. A cell counts as relaxed if no force is over 0.15 eV/Å. A learned potential proposes how the ions follow a strain or a field, and directions in which it slides are pinned. That can leave one cell's modulus a fifth too high. The moduli are Voigt's averages, an upper bound. Neighbours are counted within 1.32 times the cation's usual distance to its three nearest anions, and their means are over the cations. The mean bond length averages each kind of bond's median. The formation energy is from the elements' crystals and molecules, whose runs had their own cutoff and k-meshes, with no correction. The electrons' responses are plain r²SCAN's. The spectrum is of independent electrons on a finer mesh, with the empty bands raised by HSE06's shift. Tauc's line is fitted where α is 30,000 to 200,000 per cm, and no gap is given where it ends well below the cells' lowest transitions. The index is at 633 nm, from ε∞ in a finite field, with that spectrum's dispersion.", "check_against_measurements": {"summary": "Against measurements on dense films and bulk glasses of oxides and oxynitrides, this method's mean error, and its root-mean-square error in a change, were: density 1% low and 5% (45 cases); Young's modulus 18% low and 21% (29 cases); index 1% high and 3% (34 cases); dielectric constant κ 3% low and 37% (76 cases); Tauc gap 13% low and 23% (31 cases, and 1 with no value). Over amorphous materials of all sorts, they were 1% high and 2% for 50 bond lengths, and 1% high and 13% for 53 coordination numbers. No formation energy or thermal conductivity was compared.", "properties": {"density": {"bar": "met", "least_change_taken_as_resolved": "12%"}, "Young's modulus": {"bar": "missed, with an error in a change of 21% (23% among films), against a bar of 11% and 64% for predicting no change", "least_change_taken_as_resolved": "26%"}, "refractive index": {"bar": "missed, with an error in a change of 4.1% among films, against a bar of 3.5% and 19% for predicting no change", "least_change_taken_as_resolved": "7%"}, "dielectric constant κ": {"bar": "missed, with an error in a change of 37% (45% among films), against a bar of 15% and 90% for predicting no change", "least_change_taken_as_resolved": "45%"}, "Tauc gap": {"bar": "missed, with an error in a change of 23%, against a bar of 9% and 39% for predicting no change", "least_change_taken_as_resolved": "26%"}, "mean bond length": {"bar": "missed, with an error in a change of 2.7% among films, against a bar of 2% and 22% for predicting no change", "least_change_taken_as_resolved": "4%"}, "mean coordination number": {"bar": "missed, with an error in a change of 13% (15% among films), against a bar of 10% and 69% for predicting no change", "least_change_taken_as_resolved": "17%"}}}, "atoms_in_the_cell": {"Al": 20, "N": 26, "O": 35, "Si": 22}, "density_g_per_cm3": 3.069, "youngs_modulus_gpa": 173.737, "mean_coordination": 4.143, "mean_bond_length_angstrom": 1.772, "formation_energy_ev_per_atom": -2.216, "static_dielectric_constant": 8.753, "refractive_index": 1.826, "tauc_gap_ev": 5.273, "bulk_modulus_gpa": 134.461, "shear_modulus_gpa": 67.62, "electronic_dielectric_constant": 3.265, "hse06_gap_between_levels_at_gamma_ev": 3.945, "failures": [], "structure_from_the_learned_potential": {"cubic_cell_side_angstrom": 10.407, "positions_angstrom": {"Al": [[7.535, 9.703, 3.493], [9.625, 2.831, 1.043], [5.378, 5.194, 8.842], [0.881, 7.809, 5.958], [1.32, 9.674, 8.327], [10.382, 0.047, 2.431], [6.761, 3.155, 5.517], [9.321, 1.658, 4.653], [8.953, 9.158, 6.123], [7.161, 9.085, 8.708], [2.839, 9.417, 3.868], [7.999, 5.501, 1.817], [2.763, 5.498, 7.976], [6.447, 0.508, 6.114], [3.638, 4.092, 5.078], [4.08, 3.674, 1.036], [0.165, 7.782, 3.126], [5.313, 1.383, 3.089], [3.853, 6.923, 0.361], [3.743, 10.344, 9.5]], "N": [[7.86, 9.399, 10.365], [6.385, 0.002, 2.177], [4.145, 6.607, 8.91], [0.339, 9.307, 6.821], [4.135, 6.211, 3.899], [3.528, 5.372, 1.301], [3.431, 0.925, 3.938], [8.824, 5.621, 6.188], [0.363, 2.538, 10.045], [6.814, 1.69, 10.139], [5.42, 2.779, 1.969], [9.117, 5.836, 3.246], [1.218, 1.383, 2.071], [7.688, 7.942, 7.279], [1.333, 6.26, 3.056], [9.371, 6.149, 8.808], [1.753, 10.403, 10.077], [7.141, 9.42, 5.264], [10.27, 8.76, 1.402], [6.864, 6.754, 4.752], [8.533, 3.163, 5.225], [0.754, 1.587, 4.759], [3.172, 5.421, 6.19], [6.194, 2.497, 7.269], [4.855, 7.709, 6.398], [9.717, 7.84, 4.866]], "O": [[7.254, 0.254, 7.814], [8.023, 3.797, 1.036], [3.072, 9.068, 8.291], [3.733, 2.557, 6.169], [4.083, 4.057, 8.247], [5.53, 4.285, 4.835], [4.294, 8.954, 3.075], [4.785, 0.112, 6.238], [5.408, 9.064, 8.784], [1.632, 5.502, 9.328], [1.282, 6.74, 7.281], [8.292, 6.734, 0.662], [0.447, 4.497, 4.856], [2.719, 3.437, 3.678], [0.019, 3.789, 2.268], [8.902, 1.162, 1.272], [8.988, 0.325, 3.534], [2.985, 2.51, 0.404], [8.1, 8.37, 2.571], [9.234, 0.578, 6.057], [2.296, 0.225, 6.244], [5.266, 7.829, 0.948], [8.699, 2.423, 8.369], [6.805, 5.483, 7.993], [1.152, 9.332, 3.421], [0.692, 1.216, 7.767], [0.766, 8.161, 9.339], [4.302, 10.28, 0.704], [2.522, 8.025, 5.137], [5.606, 4.173, 10.281], [6.406, 5.392, 2.481], [0.153, 3.677, 7.284], [6.289, 1.628, 4.642], [2.517, 7.977, 0.89], [4.008, 1.368, 8.553]], "Si": [[8.215, 6.244, 7.685], [3.585, 0.945, 5.656], [0.514, 6.526, 8.756], [7.482, 0.453, 0.766], [9.692, 4.181, 5.97], [1.268, 8.825, 0.368], [6.516, 3.093, 0.733], [0.615, 0.562, 6.193], [3.658, 6.835, 5.467], [4.518, 2.588, 7.703], [4.377, 8.068, 8.031], [5.057, 9.248, 1.669], [10.321, 2.525, 8.428], [1.636, 1.644, 0.411], [0.185, 4.981, 3.322], [8.586, 8.254, 1.018], [5.808, 5.702, 3.898], [7.249, 1.784, 8.468], [2.923, 5.902, 2.713], [1.946, 1.933, 3.551], [6.499, 7.951, 5.92], [8.608, 6.493, 4.729]]}}, "structure_relaxed_by_dft": {"cubic_cell_side_angstrom": 10.405, "positions_angstrom": {"Al": [[7.542, 9.702, 3.489], [9.624, 2.828, 1.053], [5.381, 5.184, 8.842], [0.877, 7.809, 5.95], [1.326, 9.689, 8.318], [10.382, 0.044, 2.426], [6.761, 3.158, 5.519], [9.317, 1.656, 4.651], [8.955, 9.162, 6.117], [7.165, 9.087, 8.699], [2.836, 9.405, 3.862], [7.99, 5.49, 1.812], [2.762, 5.493, 7.975], [6.445, 0.505, 6.11], [3.64, 4.09, 5.076], [4.078, 3.671, 1.045], [0.161, 7.773, 3.119], [5.308, 1.378, 3.096], [3.863, 6.915, 0.362], [3.749, 10.338, 9.487]], "N": [[7.872, 9.4, 10.351], [6.386, 0.001, 2.174], [4.148, 6.602, 8.907], [0.342, 9.308, 6.817], [4.136, 6.216, 3.897], [3.527, 5.369, 1.304], [3.423, 0.914, 3.947], [8.834, 5.63, 6.187], [0.364, 2.545, 10.053], [6.799, 1.687, 10.137], [5.415, 2.773, 1.976], [9.118, 5.841, 3.235], [1.218, 1.379, 2.075], [7.688, 7.945, 7.269], [1.333, 6.259, 3.051], [9.358, 6.174, 8.825], [1.753, 10.401, 10.077], [7.139, 9.421, 5.255], [10.27, 8.745, 1.394], [6.863, 6.756, 4.748], [8.531, 3.162, 5.228], [0.754, 1.588, 4.77], [3.173, 5.419, 6.192], [6.19, 2.512, 7.276], [4.854, 7.71, 6.398], [9.713, 7.848, 4.859]], "O": [[7.243, 0.264, 7.807], [8.023, 3.786, 1.042], [3.072, 9.062, 8.29], [3.741, 2.556, 6.164], [4.076, 4.056, 8.253], [5.528, 4.282, 4.835], [4.3, 8.952, 3.081], [4.785, 0.11, 6.247], [5.409, 9.071, 8.782], [1.627, 5.507, 9.323], [1.277, 6.739, 7.27], [8.271, 6.725, 0.657], [0.446, 4.496, 4.848], [2.726, 3.433, 3.673], [0.025, 3.781, 2.27], [8.904, 1.157, 1.265], [8.992, 0.326, 3.53], [2.995, 2.503, 0.397], [8.096, 8.377, 2.559], [9.231, 0.577, 6.052], [2.29, 0.248, 6.283], [5.279, 7.817, 0.952], [8.693, 2.426, 8.377], [6.802, 5.492, 7.989], [1.153, 9.328, 3.408], [0.671, 1.214, 7.786], [0.77, 8.163, 9.328], [4.304, 10.263, 0.694], [2.519, 8.028, 5.135], [5.608, 4.174, 10.284], [6.405, 5.379, 2.484], [0.152, 3.68, 7.285], [6.283, 1.625, 4.647], [2.525, 7.967, 0.879], [4.0, 1.368, 8.547]], "Si": [[8.218, 6.25, 7.684], [3.579, 0.937, 5.664], [0.509, 6.533, 8.747], [7.481, 0.45, 0.76], [9.69, 4.183, 5.966], [1.274, 8.821, 0.363], [6.509, 3.089, 0.743], [0.608, 0.569, 6.201], [3.656, 6.834, 5.467], [4.514, 2.591, 7.701], [4.378, 8.065, 8.032], [5.063, 9.241, 1.67], [10.316, 2.535, 8.44], [1.637, 1.648, 0.414], [0.187, 4.984, 3.313], [8.583, 8.243, 1.007], [5.807, 5.702, 3.9], [7.24, 1.793, 8.47], [2.92, 5.892, 2.716], [1.941, 1.929, 3.557], [6.497, 7.953, 5.915], [8.61, 6.498, 4.724]]}}, "run_times": ["melt and quench on the learned potential PET-MAD-S 1.6 (with VASP's single points, to correct its pressure), 6 runs (101 to 103 atoms): 5,475 to 7,257 s each on 4 vCPUs (AMD EPYC).", "r²SCAN+rVV10 relaxation in VASP, 6 runs (101 to 103 atoms): 168 to 335 s each on 16 vCPUs (AMD EPYC, Intel Xeon).", "r²SCAN response to a field in VASP, 4 runs (101 to 103 atoms): 569 to 1,270 s each on 16 vCPUs (AMD EPYC, Intel Xeon).", "r²SCAN+rVV10 force constants in VASP, 4 runs (101 to 103 atoms): 338 to 542 s each on 16 vCPUs (AMD EPYC).", "r²SCAN+rVV10 elastic constants in VASP, 6 runs (101 to 103 atoms): 582 to 797 s each on 16 vCPUs (AMD EPYC, Intel Xeon).", "HSE06 levels in VASP, 4 runs (101 to 103 atoms): 89 to 155 s each on 16 vCPUs (AMD EPYC).", "r²SCAN optical spectrum in VASP, 4 runs (101 to 103 atoms): 279 to 643 s each on 16 vCPUs (AMD EPYC, Intel Xeon)."]}